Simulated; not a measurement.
{"formula": "ZrZn2Al5", "space_group": "I4/mmm", "property": "orbital make-up of the electronic states", "method": {"name": "r²SCAN, with Löwdin's projections of the states", "program": "our DFT code", "known_error": "In our tests on 61 crystals, our DFT code and VASP agreed within 0.05 eV on a centre and 1 point on a share nine times in ten, but another choice of orbitals often changes a share by 10 to 60% of itself, and typically moves a centre by 0.1 eV, or by 0.3 for an early metal's d and 0.7 for a metal's p."}, "notes": ["Our DFT code projects the states on free atoms' orbitals, made orthogonal by Löwdin's method, and our own script averages over energy, so counts and shares are approximate.", "A shell's centre is the mean energy of the middle 80% of its filled states, over all its element's atoms, and its marks are the means around their 10% and 90% points. Its count includes its share of the bonds, so a formally empty shell has one too.", "In our tests against measurement (in arXiv:1505.05245 and arXiv:2007.11150), r²SCAN put the d states of Zn and Cd 1.6 to 3.2 eV too high.", "Energies are from the Fermi level, and states are counted down to −17 eV. A shell may have gaps between its marks, so its centre is a mean and needn't be a level. Weight in a distant band can pull a mark far out, and the centre too.", "Densities of states are of both spins, and are converged to about 5%, except beside narrow peaks and in dips. Those at the Fermi level are averaged over about 0.1 eV, so beside a steep edge they take in its tail.", "The rest of the states lies in shells that aren't named, such as most elements' outer s, or in no orbital, as between the atoms. Most metals' empty p shells aren't projected on, so their neighbours' counts and shares take in part of that weight."], "values": {"filled_shells": {"Zr 4d": {"electrons_per_atom": 3.6, "centre_eV": -2.42, "lower_mark_eV": -5.5, "upper_mark_eV": -0.5}, "Zn 3d": {"electrons_per_atom": 9.9, "centre_eV": -8.03, "lower_mark_eV": -8.4, "upper_mark_eV": -7.6}, "Al 3p": {"electrons_per_atom": 2.3, "centre_eV": -4.04, "lower_mark_eV": -8.4, "upper_mark_eV": -0.9}}, "states_at_the_fermi_level_per_eV_per_atom": 0.41, "mean_states_per_eV_per_atom_in_ranges_from_the_fermi_level": {"−1.5 to 0 eV": 0.36, "−0.3 to 0 eV": 0.39, "0 to 0.3 eV": 0.48, "0 to 1.5 eV": 0.4}, "shares_at_the_fermi_level_percent": {"Al 3p": 37, "Zr 4d": 26, "Zn 3d": 1, "the rest": 36}, "states_at_the_fermi_level_per_eV_per_atom_of_its_element": {"Zr 4d": 0.86, "Zn 3d": 0.019, "Al 3p": 0.25}}, "structure": {"cell": {"a": 3.939, "c": 16.879}, "sites": [["Zr", "2a", 0, 0, 0], ["Zn", "4e", 0, 0, 0.2567], ["Al", "2b", 0, 0, 0.5], ["Al", "8g", 0, 0.5, 0.1298]], "relaxed_in": "r²SCAN", "starting_structure": "a calculated one from the Alexandria database"}, "ground_state": {"method": "r²SCAN", "program": "our DFT code", "energy_above_hull_meV_per_atom": 95, "magnetic_order": "none"}, "notes_on_the_results": {"notes": ["Within 1.5 eV of the Fermi level the density of states, per eV and atom and averaged over about 0.1 eV, is highest (0.49) at +0.15 eV. Within 1.5 eV of the Fermi level it is lowest (0.27) at −0.50 eV."]}, "run_times": {"this_property": ["Our DFT code, r²SCAN single point with density of states (8 atoms, 9×9×9 k-mesh, 17×17×17 k-mesh for the density of states): 29 s on 16 vCPUs (Intel Xeon)."]}}